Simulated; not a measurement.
{"formula": "LaVI5O16", "space_group": "P2_1/c", "property": "relaxed structure and ground state", "method": {"name": "LAK", "program": "VASP 6.6.1", "in_general": "The crystal is relaxed with density functional theory in VASP, a plane-wave PAW code, using LAK, a meta-GGA functional, with spin. DFT starts from a learned potential's guess (PET-MAD or PET-OMat) where that lies near the starting structure, and from the starting structure too where the guess goes far. A few collinear magnetic orders are tried wherever a moment survives, and the relaxation keeps the starting symmetry unless such an order lowers it. All this is at 0 K, for perfectly ordered crystals, without zero-point energy, spin–orbit coupling, a Hubbard U or long-range dispersion forces. VASP gives the energies, forces and stresses, and our own optimiser moves the atoms and the cell, with the stress corrected for the finite cutoff."}, "caution": "Some of these results are doubtful; see the notes after them.", "values": {"volume_Å3_per_atom": 15.96, "density_g_per_cm3": 4.89, "formation_energy_eV_per_atom": -1.126, "band_gap_eV": 1.92, "least_direct_gap_eV": 1.93, "magnetic_order": "ferromagnetic", "net_spin_moment_μB_per_formula_unit": 1.0, "largest_atomic_spin_moment_μB": 0.73}, "structure": {"cell": {"a": 7.628, "b": 18.27, "c": 12.753, "beta": 124.29}, "sites": [["La", "4e", 0.0112, 0.2339, 0.2602], ["V", "4e", 0.4994, 0.5004, 0.771], ["I", "4e", 0.0245, 0.5053, 0.2392], ["I", "4e", 0.1315, 0.6275, 0.5533], ["I", "4e", 0.3128, 0.3273, 0.1022], ["I", "4e", 0.3493, 0.6643, 0.0666], ["I", "4e", 0.4605, 0.1243, 0.0636], ["O", "4e", 0.0082, 0.0944, 0.2133], ["O", "4e", 0.0514, 0.1777, 0.4551], ["O", "4e", 0.0984, 0.047, 0.8777], ["O", "4e", 0.1817, 0.6619, 0.8958], ["O", "4e", 0.1983, 0.6948, 0.4761], ["O", "4e", 0.2124, 0.6812, 0.6917], ["O", "4e", 0.2516, 0.192, 0.9757], ["O", "4e", 0.2649, 0.2163, 0.7111], ["O", "4e", 0.2799, 0.0759, 0.6257], ["O", "4e", 0.3012, 0.5228, 0.2916], ["O", "4e", 0.3217, 0.566, 0.0832], ["O", "4e", 0.3226, 0.5175, 0.8009], ["O", "4e", 0.3559, 0.0879, 0.1524], ["O", "4e", 0.3525, 0.687, 0.3146], ["O", "4e", 0.3717, 0.5724, 0.6187], ["O", "4e", 0.394, 0.1686, 0.411]], "relaxed_in": "LAK", "starting_structure": "a measured one from the Crystallography Open Database", "before_relaxation": {"space_group": "P2_1/c", "cell": {"a": 7.562, "b": 18.102, "c": 12.624, "beta": 124.26}, "sites": [["La", "4e", 0.0119, 0.2338, 0.2602], ["V", "4e", 0.4961, 0.5013, 0.7682], ["I", "4e", 0.0297, 0.5051, 0.2408], ["I", "4e", 0.1288, 0.6293, 0.5518], ["I", "4e", 0.3129, 0.3264, 0.1024], ["I", "4e", 0.3457, 0.6629, 0.0658], ["I", "4e", 0.4579, 0.1247, 0.0631], ["O", "4e", 0.0091, 0.0928, 0.2105], ["O", "4e", 0.0487, 0.1763, 0.4525], ["O", "4e", 0.0943, 0.0515, 0.8741], ["O", "4e", 0.1725, 0.6612, 0.8931], ["O", "4e", 0.2021, 0.6964, 0.4763], ["O", "4e", 0.2177, 0.6822, 0.6935], ["O", "4e", 0.25, 0.1943, 0.9741], ["O", "4e", 0.267, 0.2214, 0.7094], ["O", "4e", 0.2819, 0.0786, 0.6346], ["O", "4e", 0.3116, 0.5223, 0.3], ["O", "4e", 0.318, 0.5646, 0.0859], ["O", "4e", 0.3306, 0.5186, 0.8061], ["O", "4e", 0.3479, 0.0881, 0.1507], ["O", "4e", 0.3518, 0.6863, 0.3128], ["O", "4e", 0.359, 0.57, 0.6107], ["O", "4e", 0.3959, 0.1667, 0.412]]}}, "measured": ["The calculation began from the structure of COD 7026263 (Sun et al., Dalton Transactions, 2010, doi:10.1039/c0dt00305k)."], "notes_on_the_results": {"notes": ["Relaxed LaVO(IO₃)₅: space group P2_1/c, 92 atoms in the primitive cell, 15.96 Å³ per atom, 4.89 g/cm³", "Neighbours: La has 9 O at 2.52 to 2.71 Å. V has 6 O (1 at 1.63 and 5 at 1.98 to 2.12 Å) [VO₆ octahedron, uneven bonds, angles 76 to 102°]. I1 has 4 O (2 at 1.80, 1 at 1.85 and 1 at 2.43 Å) [IO₃ trigonal pyramid]. I2, I3, I4 and I5 have 3 O at 1.80 to 1.84 Å [IO₃ trigonal pyramid]. O1, O2, O4, O5, O6, O7, O8, O14 and O16 have 1 I at 1.80 to 1.82 Å and 1 La at 2.52 to 2.71 Å. O3 has 1 I at 1.80 Å. O9, O10, O11, O13 and O15 have 1 I at 1.83 to 1.85 Å and 1 V at 1.98 to 2.12 Å (I–O–V 120 to 138°). O12 has 1 V at 1.63 Å and 1 I at 2.43 Å (V–O–I 150°).", "DFT ends in this structure both from the starting structure and from a learned potential's guess.", "Formation energy: −1.126 eV per atom, from double hcp La (space group P6_3/mmc, antiferromagnetic in LAK, unlike the real metal), bcc V (space group Im-3m, antiferromagnetic in LAK, unlike the real metal), solid I₂ (space group Cmce) and O₂ molecules.", "Magnetism: undecided, since a doubled cell would be over our limit of 80 atoms, and so no order that alternates from cell to cell was tried. The results here are for the lowest order that was found without doubling the cell, which is ferromagnetic, with a net moment of 1.00 μB per formula unit (μ₀M = 0.032 T). There too, the lowest states are too close to rank with confidence. The moments within atomic spheres, whose radii are about 0.4 of each atom's shortest bond and so grow with it, are V 0.73, O12 −0.12 μB.", "This is the lowest state found from four collinear starts. On the structure relaxed from parallel spins, rougher runs with fewer k-points give the states these energies in meV per V, by the share of V–V pairs that are opposed: none at 5.84 Å and all at 9.15 Å, −0.1; parallel, 0; all at 5.84 Å and none at 9.15 Å, +0.1; no moments, +762. With the full k-points, and relaxed only where that promised a gain, the best other state lies within 0.1 meV per V of it. In the list, the state at +762 is a metal.", "Band gap (LAK): 1.92 eV, indirect, from the zone-boundary point k = (0.5, 0, −0.5) to a point near k = (0.49, 0, 0.01). At their nearest, the two edges' k-points lie 0.30 Å⁻¹ apart. Both edges belong to the majority spin. The least direct gap within one spin is 1.93 eV, at a point near k = (0.49, 0, 0.01). Here k is in the reciprocal axes of the conventional cell."]}, "run_times": {"this_calculation": ["The learned potential PET-OMat, first guess at the structure, which DFT may not use (92 atoms): 17 s on 4 vCPUs (Intel Xeon).", "VASP, LAK single point, 6 runs (92 atoms, 4 k-points, light settings): from 35 min to 66 min (both of those: spin-polarised) on 16 vCPUs, summing to 5.1 h.", "VASP, LAK single point, 2 runs (92 atoms, 18 k-points, spin-polarised): 1.8 to 1.9 h each on 32 vCPUs (AMD EPYC).", "The learned potential PET-OMat, finite-difference Hessian to precondition DFT's relaxation, 2 runs (92 atoms): 31 to 32 s each on 4 vCPUs (Intel Xeon).", "VASP, LAK relaxation, 2 runs (92 atoms, 4 k-points, spin-polarised): 2.9 h (9 steps) and 4.2 h (11 steps) on 32 vCPUs (AMD EPYC).", "VASP, LAK single point with band energies (92 atoms, 18 k-points, bands at 91 k-points, spin-polarised): 9.8 h on 32 vCPUs (AMD EPYC).", "Together these used 743 vCPU-hours."]}}